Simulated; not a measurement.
{"formula": "Na2CeCoF8", "space_group": "P2/m", "property": "band gap", "method": {"name": "HSE06, without phonons or spin–orbit coupling", "program": "dft", "known_error": "In our tests on 44 magnetic insulators of 3d metals, HSE06 missed the measured gap, mostly an edge of absorption, by 0.7 eV on average, and was usually too wide."}, "notes": ["Whether the gap is direct is judged in the zone of the magnetic cell, which is twice as large as the crystal's primitive cell and folds its bands.", "The remaining notes are on the crystal's structure and ground state.", "r²SCAN+U can choose the wrong magnetic order, or give one to a crystal that really has none."], "values": {"band_gap_eV": 1.81, "gap_type": "direct", "least_direct_gap_eV": 1.81, "sizes_of_the_largest_moments_within_atomic_spheres_μB": {"Co": 2.64}}, "structure": {"cell": {"a": 3.86, "b": 7.381, "c": 5.412, "beta": 93}, "sites": [["Na", "2i", 0, 0.2784, 0], ["Ce", "1g", 0.5, 0, 0.5], ["Co", "1h", 0.5, 0.5, 0.5], ["F", "2m", 0.0049, 0, 0.261], ["F", "2n", 0.0723, 0.5, 0.2788], ["F", "4o", 0.4682, 0.2453, 0.7322]], "relaxed_in": "r²SCAN+U (U = 1 eV on Ce and 2.3 eV on Co)", "starting_structure": "a calculated one from the Alexandria database"}, "ground_state": {"method": "r²SCAN+U", "program": "dft", "energy_above_hull_meV_per_atom": 80, "band_gap_eV": 0.78, "magnetic_order": "antiferromagnetic"}, "run_times": {"this_property": ["HSE06 single point with band energies (24 atoms, 24 k-points, bands at 5 k-points, spin-polarised): 6.7 min on 16 vCPUs (Intel Xeon)."]}}